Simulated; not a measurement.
{"formula": "Cu2MnSiSe4", "space_group": "Pmn2_1", "property": "band gap", "method": {"name": "HSE06, without phonons or spin–orbit coupling", "program": "dft", "known_error": "In our tests on 44 magnetic insulators of 3d metals, HSE06 missed the measured gap, mostly an edge of absorption, by 0.7 eV on average, and was usually too wide."}, "notes": ["Whether the gap is direct is judged in the zone of the magnetic cell, which is twice as large as the crystal's primitive cell and folds its bands.", "The remaining notes are on the crystal's structure and ground state.", "r²SCAN can choose the wrong magnetic order, or give one to a crystal that really has none."], "structure": {"cell": {"a": 7.906, "b": 6.755, "c": 6.498}, "sites": [["Cu", "4b", 0.2521, 0.1765, 0], ["Mn", "2a", 0, 0.6544, 0.0099], ["Si", "2a", 0, 0.3257, 0.5094], ["Se", "2a", 0, 0.3085, 0.1552], ["Se", "2a", 0, 0.6488, 0.6181], ["Se", "4b", 0.2343, 0.161, 0.6314]], "relaxed_in": "r²SCAN", "starting_structure": "a calculated one from the Materials Project"}, "values": {"band_gap_eV": 2.1, "gap_type": "direct", "least_direct_gap_eV": 2.1}, "ground_state": {"method": "r²SCAN", "program": "dft", "energy_above_hull_meV_per_atom": 3, "band_gap_eV": 1.29, "magnetic_order": "antiferromagnetic"}, "run_times": {"this_property": ["HSE06 single point with band energies (32 atoms, 12 k-points, bands at 1 k-point, spin-polarised): 2.0 min on 32 vCPUs (AMD EPYC)."]}}